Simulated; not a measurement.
{"formula": "Sr3Ca3Au4", "space_group": "Amm2", "property": "surface energy and work function", "of": {"face": "(0 1 1)", "terminations": ["Au, with Sr at 0.23 Å beneath it as cut", "Ca, with Au at 1.13 Å and Sr at 1.30 Å beneath it as cut"]}, "method": {"name": "r²SCAN on a slab", "program": "dft", "known_error": "In our r²SCAN tests, work functions were 0.2 eV too low on average and up to 0.7 (37 faces of 16 crystals), and five elements' mean surface energies within 21% of measurement; compounds' are untested."}, "notes": ["The surface stress is rough: in our test on one face of a metal, it went from 0.8 to 1.9 N/m with the mesh and the thickness.", "The cut breaks 11.0 Sr–Au (3.31 to 3.35 Å), 11.0 Sr–Ca (3.78 to 3.82 Å), 5.5 Ca–Au (3.20 to 3.30 Å), 2.7 Au–Au (3.21 Å) and 2.7 Sr–Sr (3.77 Å) bonds per nm², for the two new faces together.", "The slab's two sides differ, so its energy and stress are their means, and any pair of numbers is in the order of the terminations.", "The slab is bare and stoichiometric. A learned potential (PET-OMat) chose its cut and starting positions, from which r²SCAN relaxed it, with its middle held. A reconstruction may have been missed, and no other thickness was tried.", "The values leave out spin–orbit coupling."], "structure": {"cell": {"a": 4.45, "b": 11.527, "c": 11.587}, "sites": [["Sr", "2a", 0, 0, 0], ["Sr", "4d", 0, 0.1635, 0.3409], ["Ca", "2a", 0, 0, 0.6755], ["Ca", "4e", 0.5, 0.2467, 0.5915], ["Au", "2b", 0.5, 0, 0.2054], ["Au", "2b", 0.5, 0, 0.4827], ["Au", "4e", 0.5, 0.1292, 0.835]], "relaxed_in": "r²SCAN", "starting_structure": "a calculated one from the Alexandria database", "slab": {"atoms": 20, "thickness_A": 16.3, "surface_cell": {"a": 4.45, "b": 8.17, "gamma": 90.0}}}, "values": {"mean_surface_energy_J_per_m2": 0.57, "work_function_eV": [2.7, 2.73], "mean_tensile_surface_stress_averaged_over_directions_N_per_m": 0.6, "outer_atoms_move_out_from_slab_middle_A": [{"Au": -0.27}, {"Ca": -0.02}]}, "ground_state": {"method": "r²SCAN", "program": "dft", "energy_above_hull_meV_per_atom": 23, "magnetic_order": "none"}, "notes_on_the_results": {"notes": ["Another cut of this face gives 0.59 J/m², as the mean of its two sides."]}, "run_times": {"this_property": ["The learned potential PET-OMat, first guess at the structure, which DFT may not use (10 atoms): 8 s on 4 vCPUs (AMD EPYC).", "The learned potential PET-OMat, screening and relaxations of candidate slabs, 3 runs (at most 112 atoms): from 52 s (1 face) to 2.7 min (13 faces) on 16 vCPUs, summing to 4.5 min.", "r²SCAN relaxation in a fixed cell, 6 runs (cell with vacuum): from 66 s (20 atoms, 45 k-points, 4 steps) to 3.2 min (40 atoms, 27 k-points, 5 steps) on 16 vCPUs (Intel Xeon), summing to 12 min.", "r²SCAN single point, 10 runs: from 24 s (10 atoms, 728 k-points) to 3.6 min (40 atoms, 52 k-points, cell with vacuum) on 16 vCPUs, summing to 20 min.", "Together these used 9.9 vCPU-hours.", "These runs were for 6 cuts of its faces together."]}}